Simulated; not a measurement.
{"formula": "BaZrS3", "space_group": "Pnma", "property": "an insulator's gap by self-consistent GW, with excitons in the screening", "method": {"name": "QSGW with the vertex, starting from the crystal as relaxed in r²SCAN+rVV10", "program": "VASP 6.6.1; our DFT code", "as_run": ["QSGW with the vertex, by VASP on top of our DFT code's G₀W₀, on the structure that r²SCAN+rVV10 relaxed in our DFT code, without spin–orbit coupling or phonons. Starting from HSE06, the levels and orbitals are iterated in both G and the screening, first plainly and then with the attraction between electrons and holes in the screening."], "by_quantity": ["band gap, least direct gap: QSGW with the vertex"], "in_general": "Quasiparticle self-consistent GW, with a vertex that adds the attraction between electrons and holes to its screening, and so removes most of plain QSGW's excess. A like method missed measured gaps by 0.3 eV on average over 101 crystals (Großmann and colleagues, 2025). Spin–orbit coupling and phonons, which both narrow gaps, are left out. Our DFT code calculates the first step and VASP the further cycles. Our own scripts extrapolate the first step in plane waves and k-points, add the cycles' change, corrected for their coarse mesh, and interpolate onto denser bands.", "caveats": ["The vertex's step is from 4 k-points, with 60 filled bands and 41 empty ones. The numerical error is about ±0.18 eV, its largest part from the vertex's bands and cycles."]}, "notes": ["QSGW with the vertex, by VASP on top of our DFT code's G₀W₀, on the structure that r²SCAN+rVV10 relaxed in our DFT code, without spin–orbit coupling or phonons. Starting from HSE06, the levels and orbitals are iterated in both G and the screening, first plainly and then with the attraction between electrons and holes in the screening.", "The attraction between electrons and holes makes the electrons screen more strongly, and that is what narrows the gap."], "structure": {"cell": {"a": 7.098, "b": 9.993, "c": 7.011}, "sites": [["Ba", "4c", 0.0467, 0.25, 0.4902], ["Zr", "4a", 0, 0, 0], ["S", "4c", 0.4951, 0.25, 0.5633], ["S", "8d", 0.2105, 0.533, 0.7105]], "relaxed_in": "r²SCAN+rVV10", "starting_structure": "a calculated one from the Materials Project"}, "values": {"band_gap_by_QSGW_with_the_vertex_in_eV": 2.2, "least_direct_gap_by_QSGW_with_the_vertex_in_eV": 2.2}, "notes_on_the_results": {"notes": ["Band gap by QSGW with the vertex: 2.20 eV, direct, at Γ. Other k-points, in another valley or along a flat band, lie so near an edge in energy that whether the gap is direct is too close to tell. Taken at face value, the valence band is 0.01 eV lower at the zone-boundary point k = (0.5, 0, 0.5) than at Γ. Here k is in the reciprocal axes of the conventional cell.", "Between the two edge states HSE06 gives a gap of 1.80 eV, one step of GW from it gives 2.24, QSGW gives 2.35 and QSGW with the vertex gives 2.20."], "on_the_method": {"uncertainty_of_the_calculation": {"band gap": "0.18 eV"}}}, "run_times": {"this_calculation": ["Our DFT code, G₀W₀@HSE06 quasiparticle energies with their ground state (20 atoms, 4 k-points, 1,209 bands, 100 eV screening cutoff): 3.5 min on 4 vCPUs (Intel Xeon).", "Our DFT code, G₀W₀@HSE06 quasiparticle energies with their ground state (20 atoms, 16 k-points, 1,209 bands, 100 eV screening cutoff): 91 s on 16 vCPUs (AMD EPYC).", "Our DFT code, G₀W₀@r²SCAN quasiparticle energies with their ground state, 2 runs (20 atoms, 2 k-points): 42 s (1,209 bands, 100 eV screening cutoff) and 68 s (1,295 bands, 105 eV screening cutoff) on 4 vCPUs (Intel Xeon).", "Our DFT code, G₀W₀@r²SCAN quasiparticle energies with their ground state (20 atoms, 2 k-points, 2,473 bands, 165 eV screening cutoff): 35 s on 16 vCPUs (AMD EPYC).", "Our DFT code, G₀W₀@r²SCAN quasiparticle energies with their ground state (20 atoms, 2 k-points, 4,814 bands, 260 eV screening cutoff): 90 s on 60 vCPUs (AMD EPYC).", "Our DFT code, r²SCAN+rVV10 single point with band energies (20 atoms, 24 k-points, bands at 1 k-point): 16 s on 4 vCPUs (Intel Xeon)."]}}